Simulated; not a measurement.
{"material": "amorphous Ge₂₉Sb₂₇Te₂₄Se₂₀", "family": "selector and phase-change alloys", "design": {"base": "Ge", "second": "Te", "second_percent": 24, "third": "Sb", "third_percent": 27, "fourth": "Se", "fourth_percent": 20}, "nominal_atomic_percent": {"Ge": 29.0, "Sb": 27.0, "Se": 20.0, "Te": 24.0}, "method": "One cell of this glass, which learned potentials quenched from the melt and DFT then relaxed. One cell's values scatter about the glass's. The melts were cooled under a load, which was chosen to bring six trial glasses near their measured densities. So fast a quench leaves more disorder than a real glass has, and the composition may really crystallise or unmix. VASP then calculated the cells in r²SCAN+rVV10 at one k-point, without spin. A cell counts as relaxed if no force is over 0.15 eV/Å. A learned potential proposes how the ions follow a strain or a field, and directions in which it slides are pinned. That can leave one cell's modulus a fifth too high. The moduli are Voigt's averages, an upper bound. Neighbours are counted within 0.4 Å of the sum of their covalent radii but not across four-membered rings, and their means are over the atoms. The mean bond length averages each kind of bond's median. The formation energy is from the elements' crystals and molecules, whose runs had their own cutoff and k-meshes, with no correction. The electrons' responses are plain r²SCAN's. The spectrum is of independent electrons on a finer mesh, with the empty bands raised by HSE06's shift. Tauc's line is fitted where α is 100,000 to 400,000 per cm. The index is at 1550 nm, from that spectrum alone. The index leaves out the defects' absorption, below the Tauc gap or under 0.25 eV in r²SCAN. A nearly gapless cell's index can be a fifth from the others'.", "check_against_measurements": {"summary": "Against measurements on chalcogenide films and glasses, this method's mean error, and its root-mean-square error in a change, were: density 3% low and 4% (32 cases, and 1 with no value); Young's modulus 14% low and 20% (32 cases); index 7% high and 11% (18 cases); dielectric constant κ 4% high and 24% (8 cases, and 2 with no value); Tauc gap 22% low and 29% (27 cases). Over amorphous materials of all sorts, they were 1% high and 2% for 50 bond lengths, and 1% high and 13% for 53 coordination numbers. Between like materials the Tauc gap did no better than predicting no change. There were too few cases to judge dielectric constant κ. No formation energy or thermal conductivity was compared.", "properties": {"density": {"bar": "met", "least_change_taken_as_resolved": "10%"}, "Young's modulus": {"bar": "missed, with an error in a change of 20%, against a bar of 13% and 44% for predicting no change", "least_change_taken_as_resolved": "22%"}, "refractive index": {"bar": "missed, with an error in a change of 11%, against a bar of 3.5% and 22% for predicting no change", "least_change_taken_as_resolved": "13%"}, "mean bond length": {"bar": "missed, with an error in a change of 2.7% among films, against a bar of 2% and 22% for predicting no change", "least_change_taken_as_resolved": "4%"}, "mean coordination number": {"bar": "missed, with an error in a change of 13% (15% among films), against a bar of 10% and 69% for predicting no change", "least_change_taken_as_resolved": "17%"}}, "failed": {"Tauc gap, between like materials": "an error in a change of 29%, against a bar of 9% and 24% for predicting no change"}}, "doubts": ["Its gap in r²SCAN is under 0.25 eV on the spectrum's finer mesh, and defect levels often inflate such a cell's ε∞, which here is 18.0."], "atoms_in_the_cell": {"Ge": 28, "Sb": 26, "Se": 19, "Te": 23}, "density_g_per_cm3": 5.455, "youngs_modulus_gpa": 24.775, "mean_coordination": 2.875, "mean_bond_length_angstrom": 2.689, "formation_energy_ev_per_atom": -0.005, "static_dielectric_constant": 27.234, "refractive_index": 4.839, "tauc_gap_ev": 0.438, "bulk_modulus_gpa": 21.695, "shear_modulus_gpa": 9.459, "electronic_dielectric_constant": 17.968, "hse06_gap_between_levels_at_gamma_ev": 0.741, "failures": [], "structure_from_the_learned_potential": {"cubic_cell_side_angstrom": 14.238, "positions_angstrom": {"Ge": [[13.621, 3.96, 4.291], [3.374, 5.752, 8.182], [7.071, 11.694, 4.285], [9.45, 9.099, 7.2], [9.099, 10.421, 5.078], [2.424, 12.976, 13.621], [3.833, 13.958, 2.723], [3.076, 4.536, 5.162], [6.825, 0.692, 4.602], [5.851, 5.478, 10.974], [6.277, 13.069, 6.269], [10.06, 11.748, 12.013], [11.545, 0.405, 1.433], [4.4, 9.761, 11.522], [2.543, 10.667, 12.839], [3.15, 9.805, 9.345], [12.799, 4.326, 7.815], [11.12, 2.224, 4.858], [2.094, 6.75, 11.948], [11.962, 8.408, 4.78], [1.11, 11.237, 8.656], [9.539, 4.947, 8.874], [6.29, 8.171, 1.054], [3.376, 10.469, 5.724], [10.5, 1.195, 12.042], [6.875, 10.012, 12.026], [9.148, 6.042, 2.898], [13.139, 5.875, 2.442]], "Sb": [[2.873, 3.118, 7.533], [0.812, 12.603, 1.493], [13.981, 9.538, 0.275], [11.163, 2.21, 7.586], [2.509, 13.576, 8.286], [4.253, 1.597, 10.446], [3.68, 8.994, 3.511], [5.423, 2.083, 13.116], [5.63, 7.507, 5.058], [13.025, 13.387, 13.852], [4.486, 12.952, 10.276], [8.368, 0.835, 8.729], [2.977, 3.279, 14.075], [8.09, 9.108, 9.735], [12.189, 9.034, 7.363], [13.432, 12.837, 4.681], [10.812, 5.904, 4.953], [13.531, 0.683, 8.367], [0.028, 1.958, 13.684], [12.392, 11.962, 7.23], [10.863, 13.895, 3.948], [4.185, 5.629, 1.24], [10.202, 3.766, 0.185], [7.988, 3.748, 2.128], [7.035, 12.488, 9.057], [13.785, 7.097, 12.97]], "Se": [[9.575, 0.798, 0.012], [4.447, 7.437, 12.34], [10.934, 10.215, 3.538], [5.604, 6.342, 8.697], [11.767, 5.963, 9.2], [10.431, 9.892, 10.554], [2.378, 9.26, 0.496], [14.053, 5.522, 6.179], [4.909, 1.744, 3.594], [2.618, 4.419, 11.71], [2.979, 6.841, 6.023], [1.158, 10.15, 6.443], [0.313, 5.406, 0.535], [8.033, 9.24, 13.961], [12.24, 2.774, 1.494], [1.698, 4.226, 3.28], [11.156, 13.503, 10.794], [7.762, 13.528, 2.867], [7.758, 8.009, 3.119]], "Te": [[0.401, 0.976, 5.78], [8.675, 6.566, 6.677], [6.025, 2.283, 8.217], [0.173, 10.393, 11.731], [8.386, 2.335, 11.096], [10.962, 11.237, 0.137], [10.91, 6.604, 0.964], [5.085, 9.723, 7.565], [4.821, 13.796, 0.085], [3.652, 13.136, 5.694], [1.506, 0.275, 11.738], [9.65, 12.535, 6.696], [5.384, 4.925, 3.792], [14.137, 8.162, 3.343], [5.476, 10.796, 2.37], [0.531, 3.182, 9.266], [12.413, 2.904, 11.717], [7.558, 12.551, 12.119], [6.761, 5.457, 0.021], [8.461, 6.483, 10.958], [1.69, 7.424, 9.411], [1.427, 0.974, 2.365], [8.444, 2.743, 5.105]]}}, "structure_relaxed_by_dft": {"cubic_cell_side_angstrom": 14.314, "positions_angstrom": {"Ge": [[13.985, 3.891, 4.215], [3.457, 5.577, 8.442], [7.024, 11.668, 4.243], [9.379, 9.103, 7.157], [9.065, 10.361, 4.977], [2.356, 13.103, 13.613], [3.757, 14.09, 2.725], [3.351, 4.128, 5.202], [6.888, 0.608, 4.415], [6.022, 5.321, 11.062], [6.332, 13.222, 6.24], [10.087, 11.784, 12.076], [11.566, 0.437, 1.303], [4.447, 9.823, 11.753], [2.519, 10.748, 12.992], [3.316, 9.859, 9.526], [12.952, 4.313, 7.783], [11.283, 2.235, 4.683], [2.114, 6.847, 12.019], [11.97, 8.433, 4.733], [1.298, 11.374, 9.008], [9.736, 4.967, 8.947], [6.312, 8.209, 1.148], [3.331, 10.533, 5.882], [10.325, 1.151, 12.03], [6.931, 10.049, 12.194], [9.221, 6.038, 2.865], [13.207, 5.87, 2.38]], "Sb": [[2.989, 2.674, 8.234], [0.7, 12.853, 1.394], [13.955, 9.653, 0.465], [11.231, 2.286, 7.484], [2.685, 13.754, 8.422], [4.945, 2.187, 10.54], [3.58, 8.911, 3.756], [5.351, 2.224, 13.67], [5.579, 7.47, 5.276], [13.093, 13.635, 13.738], [4.655, 13.579, 10.482], [8.393, 0.875, 8.636], [2.895, 3.484, 0.063], [8.066, 9.062, 9.872], [12.128, 9.142, 7.315], [13.49, 12.927, 4.618], [10.945, 5.85, 4.897], [13.48, 0.663, 8.4], [14.274, 1.998, 13.568], [12.275, 12.063, 7.132], [10.921, 13.931, 3.811], [4.259, 5.828, 1.302], [10.2, 3.813, 0.055], [8.024, 3.756, 2.039], [7.058, 12.622, 9.164], [13.893, 7.325, 13.029]], "Se": [[9.504, 0.801, 14.296], [4.419, 7.504, 12.483], [10.973, 10.236, 3.488], [5.71, 6.244, 8.83], [11.982, 6.013, 9.141], [10.415, 9.901, 10.639], [2.32, 9.476, 0.668], [14.312, 5.392, 6.178], [4.994, 1.768, 3.468], [2.634, 4.517, 11.896], [3.158, 6.532, 6.192], [1.143, 10.379, 6.776], [0.278, 5.49, 0.439], [8.031, 9.449, 14.202], [12.19, 2.842, 1.456], [1.902, 4.514, 3.285], [11.059, 13.563, 10.749], [7.669, 13.396, 2.679], [7.799, 7.963, 3.192]], "Te": [[0.363, 0.989, 5.804], [8.841, 6.451, 6.698], [6.087, 2.103, 7.595], [0.144, 10.375, 11.891], [8.06, 2.229, 11.09], [10.982, 11.317, 0.1], [10.939, 6.598, 0.89], [5.129, 9.771, 7.643], [4.768, 13.84, 0.101], [3.662, 13.192, 5.705], [1.588, 0.358, 11.696], [9.566, 12.566, 6.556], [5.52, 5.017, 3.786], [14.198, 8.19, 3.343], [5.274, 10.721, 2.478], [0.44, 3.087, 9.49], [12.244, 2.886, 11.709], [7.573, 12.616, 12.14], [6.792, 5.504, 14.308], [8.605, 6.463, 11.09], [1.855, 7.549, 9.442], [1.427, 1.115, 2.296], [8.564, 2.626, 4.927]]}}, "run_times": ["melt and quench on a learned NEP in LAMMPS, and an anneal on PET-MAD-S 1.6, 6 runs (96 to 104 atoms): 970 to 1,505 s each on 4 vCPUs (AMD EPYC).", "r²SCAN+rVV10 relaxation in VASP, 6 runs (96 to 104 atoms): 320 to 1,827 s each on 16 vCPUs (AMD EPYC).", "r²SCAN response to a field in VASP, with no result: 58 s on 16 vCPUs (Intel Xeon).", "r²SCAN+rVV10 elastic constants in VASP, 6 runs (96 to 104 atoms): 462 to 2,190 s each on 16 vCPUs (AMD EPYC, Intel Xeon).", "HSE06 levels in VASP, 4 runs (96 to 104 atoms): 204 to 299 s each on 16 vCPUs (AMD EPYC, Intel Xeon).", "r²SCAN optical spectrum in VASP, 4 runs (96 to 104 atoms): 489 to 876 s each on 16 vCPUs (AMD EPYC, Intel Xeon).", "r²SCAN response to a field in VASP, 3 runs (96 to 104 atoms): 3,728 to 4,540 s each on 16 vCPUs (AMD EPYC).", "r²SCAN+rVV10 force constants in VASP, 3 runs (96 to 104 atoms): 395 to 697 s each on 16 vCPUs (AMD EPYC)."]}